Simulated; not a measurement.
{"formula": "ZnZrN2", "space_group": "P3m1", "property": "point defect", "of": {"defect": "Zr on Zn's site"}, "method": {"name": "HSE06 supercell at one k-point, with the atoms held where r²SCAN left them after a search in PBEsol, and corrected for its size", "program": "VASP 6.6.1, with our DFT code for the band gap and the permittivities, and pydefect 0.10.1 for the correction", "known_error": "This sort of defect wasn't checked systematically, but donors' levels deeper than 0.1 eV were 0.3 eV from measured ones on average, and anion vacancies' 0.5 eV."}, "notes": ["Charges from +2 to −2 were calculated, in a supercell of 72 atoms whose images lie 9.8 Å apart. There, at one mean-value k-point, away from Γ, VASP relaxed 18 defect structures with PBEsol, and then, with r²SCAN, the best at each charge that the defect held. A relaxation stops, often at its first step in the second functional, once it is predicted to gain under 4 meV more in the first or 8 meV in the second, and that gain is counted. One that runs out of steps may have up to 50 meV left. The size correction (after Kumagai and Oba) uses a static permittivity of 14 to 48 by axis.", "Where Zr has a partly filled d or f shell, its levels are less sure, since its structures and spins come from semilocal functionals, and a hybrid too can misplace such a shell.", "Only the nearest neighbours are listed, so longer bonds may be left out.", "The remaining notes are on the crystal's structure and ground state.", "The gap in r²SCAN is typically 20 to 30% too narrow, by our tests."], "caution": "Some of these results are doubtful; see the notes after them.", "structure": {"cell": {"a": 3.279, "c": 5.274}, "sites": [["Zn", "1a", 0, 0, 0], ["Zr", "1b", "1/3", "2/3", 0.4479], ["N", "1a", 0, 0, 0.6332], ["N", "1c", "2/3", "1/3", 0.1898]], "relaxed_in": "r²SCAN", "starting_structure": "a calculated one from the Materials Project"}, "values": {"host_band_gap_eV": 3.21, "stable_charges": [2, 1, 0], "further_charges_may_be_stable": true, "transition_levels": [{"charges": "+2/+1", "above_valence_band_eV": 2.67, "below_conduction_band_eV": 0.54}, {"charges": "+1/0", "above_valence_band_eV": null, "below_conduction_band_eV": null}]}, "ground_state": {"method": "r²SCAN", "program": "our DFT code", "energy_above_hull_meV_per_atom": 0, "magnetic_order": "none"}, "notes_on_the_results": {"notes": ["VASP then ran HSE06 on three of the defect's structures and on the perfect cell, with the atoms held. Those are the states that were stable in r²SCAN or might become so, with any other spin that lay lowest in PBEsol but that neither of the two could hold, and the hybrid hasn't tested any other charge. The valence-band top is the perfect cell's highest level, moved by r²SCAN's step from its k-point to the true top, and the gap of 3.2 eV is HSE06's by our DFT code.", "As the Fermi level rises through the gap, the defect's charge goes from +2 to +1, then 0. (+2/+1) lies 2.67 eV above the valence-band top and 0.54 eV below the conduction-band bottom. (+1/0) isn't settled: at a charge of 0, a further electron may well be held like the one before it, but this method can't show by how much. It isn't known whether the defect can turn negative.", "Counting from the valence-band top, the study from r²SCAN's energies, in the same gap, has (+2/+1) at 2.58 eV; (+1/0) not settled. That study's energy at a charge of +1 isn't plain r²SCAN's, whose self-interaction tends to spread a carrier. The trapped electron's energy is taken from its orbital, as calculated in the same structure without that carrier. Not all of that study's levels are settled.", "At a charge of +2, it has 4 N at 2.02 to 2.10 Å, where Zn had 4 N at 1.93 to 2.14 Å. At a charge of +1, with one unpaired electron and 47% of the atoms' spin on two Zr, it has 4 N at 2.03 to 2.12 Å, where Zn had 4 N at 1.93 to 2.14 Å.", "With self-interaction taken out, the study in r²SCAN traps an electron 0.63 eV from the conduction-band bottom, at a charge of +1. Methods can differ by half an eV or more on such a carrier, even on one structure.", "HSE06 often makes so wide a gap too narrow, by a few tenths of an eV or, in the widest, by over 2 eV, so levels may lie further from one edge or both than is given, and one just inside the true gap may be missed."]}, "run_times": {"this_property": ["Our DFT code, r²SCAN single point (4 atoms, 240 k-points): 5 s on 4 vCPUs (AMD EPYC).", "Our DFT code, HSE06 single point with band energies, 2 runs (4 atoms, 240 k-points): 15 s (bands at 1 k-point) and 16 s (bands at 2 k-points) on 16 vCPUs (AMD EPYC).", "Our DFT code, r²SCAN single point with band energies (4 atoms, 450 k-points, bands at 4 k-points): 5 s on 4 vCPUs (AMD EPYC).", "Our DFT code, r²SCAN DFPT Γ-point phonons, permittivity and Born charges with their ground state (4 atoms, 240 k-points, further k-points of its own for the field's response): 20 s on 4 vCPUs (AMD EPYC).", "pydefect, finite-size charge corrections, 25 runs: 2 to 6 s each on 4 vCPUs (AMD EPYC), summing to 74 s.", "Its runs, timed or not, include those on the perfect crystal, and the semilocal search for the defect's structures."]}}